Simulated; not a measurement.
{"formula": "C10H9IO2S", "space_group": "P-1", "property": "electric field gradients and quadrupole couplings", "method": {"name": "r²SCAN+rVV10", "program": "dft", "known_error": "In our tests on 74 crystals, 83 quadrupole couplings of various elements lay typically 10% from the measured ones, and within 25% four times in five, though small ones can be far off."}, "notes": ["The gradients are for atoms at rest. Vzz is the tensor's principal value of largest size. A coupling is the size of eQVzz/h, for the isotope's tabulated quadrupole moment Q (Stone, IAEA, INDC(NDS)-0833, 2021). A site's number counts its element's sites in the structure's order.", "Spin–orbit coupling is left out, which can move the gradients at and beside I. In our tests it moved some heavy elements' by next to nothing, and Bi's in Bi₂Se₃ by over half.", "Our tests had no ²H. Where water or a CH₃, NH₃ or NH₄ group turns, a measured coupling is an average, and can be far smaller.", "The remaining notes are on the crystal's structure and ground state.", "In a crystal of molecules, the gap in r²SCAN+rVV10 was typically 35 to 45% narrower than by G₀W₀ in our tests."], "caution": "Some of these results are doubtful; see the notes after them.", "structure": {"cell": {"a": 8.024, "b": 7.918, "c": 8.488, "alpha": 102.09, "beta": 100.09, "gamma": 96.65}, "sites": [["C", "2i", 0.0099, 0.0136, 0.2246], ["C", "2i", 0.027, 0.5885, 0.3195], ["C", "2i", 0.0454, 0.7845, 0.551], ["C", "2i", 0.0987, 0.4698, 0.2004], ["C", "2i", 0.1088, 0.9017, 0.7007], ["C", "2i", 0.1279, 0.2509, 0.5272], ["C", "2i", 0.1359, 0.3791, 0.6771], ["C", "2i", 0.1837, 0.0472, 0.3009], ["C", "2i", 0.2456, 0.1638, 0.4527], ["C", "2i", 0.4536, 0.5611, 0.727], ["H", "2i", -0.0038, 0.3939, 0.1003], ["H", "2i", 0.0349, 0.0806, 0.8924], ["H", "2i", 0.1645, 0.3793, 0.2599], ["H", "2i", 0.1919, 0.5438, 0.1506], ["H", "2i", 0.244, 0.9301, 0.7575], ["H", "2i", 0.3794, 0.1825, 0.5121], ["H", "2i", 0.3869, 0.6428, 0.657], ["H", "2i", 0.4381, 0.3612, 0.1806], ["H", "2i", 0.4936, 0.4546, 0.6457], ["O", "2i", 0.1394, 0.6867, 0.4574], ["O", "2i", 0.3832, 0.323, 0.8967], ["S", "2i", 0.3099, 0.4722, 0.841], ["I", "2i", 0.3599, 0.9116, 0.1899]], "relaxed_in": "r²SCAN+rVV10", "starting_structure": "a measured one from the Crystallography Open Database"}, "values": {"sites": {"C1": {"Vzz_1e21_V_per_m2": 2.3, "asymmetry": 0.22}, "C2": {"Vzz_1e21_V_per_m2": -3.8, "asymmetry": 0.32}, "C3": {"Vzz_1e21_V_per_m2": -3.46, "asymmetry": 0.75}, "C4": {"Vzz_1e21_V_per_m2": 1.21, "asymmetry": 0.11}, "C5": {"Vzz_1e21_V_per_m2": 2.47, "asymmetry": 0.19}, "C6": {"Vzz_1e21_V_per_m2": 1.98, "asymmetry": 0.52}, "C7": {"Vzz_1e21_V_per_m2": 0.91, "asymmetry": 0.92}, "C8": {"Vzz_1e21_V_per_m2": -2.73, "asymmetry": 0.33}, "C9": {"Vzz_1e21_V_per_m2": 2.11, "asymmetry": 0.22}, "C10": {"Vzz_1e21_V_per_m2": 2.22, "asymmetry": 0.3}, "H1": {"Vzz_1e21_V_per_m2": 2.79, "asymmetry": 0.04, "isotope": "2H", "quadrupole_coupling_size_MHz": 0.193, "highest_NQR_line_MHz": 0.147}, "H2": {"Vzz_1e21_V_per_m2": 2.89, "asymmetry": 0.07, "isotope": "2H", "quadrupole_coupling_size_MHz": 0.2, "highest_NQR_line_MHz": 0.153}, "H3": {"Vzz_1e21_V_per_m2": 2.75, "asymmetry": 0.03, "isotope": "2H", "quadrupole_coupling_size_MHz": 0.19, "highest_NQR_line_MHz": 0.144}, "H4": {"Vzz_1e21_V_per_m2": 2.71, "asymmetry": 0.02, "isotope": "2H", "quadrupole_coupling_size_MHz": 0.187, "highest_NQR_line_MHz": 0.142}, "H5": {"Vzz_1e21_V_per_m2": 2.85, "asymmetry": 0.06, "isotope": "2H", "quadrupole_coupling_size_MHz": 0.197, "highest_NQR_line_MHz": 0.151}, "H6": {"Vzz_1e21_V_per_m2": 2.87, "asymmetry": 0.08, "isotope": "2H", "quadrupole_coupling_size_MHz": 0.198, "highest_NQR_line_MHz": 0.153}, "H7": {"Vzz_1e21_V_per_m2": 2.78, "asymmetry": 0.04, "isotope": "2H", "quadrupole_coupling_size_MHz": 0.192, "highest_NQR_line_MHz": 0.146}, "H8": {"Vzz_1e21_V_per_m2": 2.73, "asymmetry": 0.02, "isotope": "2H", "quadrupole_coupling_size_MHz": 0.188, "highest_NQR_line_MHz": 0.142}, "H9": {"Vzz_1e21_V_per_m2": 2.83, "asymmetry": 0.03, "isotope": "2H", "quadrupole_coupling_size_MHz": 0.196, "highest_NQR_line_MHz": 0.148}, "O1": {"Vzz_1e21_V_per_m2": 14.3, "asymmetry": 0.34, "isotope": "17O", "quadrupole_coupling_size_MHz": 8.86, "highest_NQR_line_MHz": 2.6}, "O2": {"Vzz_1e21_V_per_m2": 16.6, "asymmetry": 0.24, "isotope": "17O", "quadrupole_coupling_size_MHz": 10.3, "highest_NQR_line_MHz": 3.05}, "S": {"Vzz_1e21_V_per_m2": -20.3, "asymmetry": 0.21, "isotope": "33S", "quadrupole_coupling_size_MHz": 34.0, "highest_NQR_line_MHz": 17.1}, "I": {"Vzz_1e21_V_per_m2": 111, "asymmetry": 0.05, "Vzz_axis": "towards a neighbouring C", "isotope": "127I", "quadrupole_coupling_size_MHz": 1840, "highest_NQR_line_MHz": 552}}}, "ground_state": {"method": "r²SCAN+rVV10", "program": "dft", "energy_above_hull_meV_per_atom": 242, "magnetic_order": "none"}, "notes_on_the_results": {"notes": ["By Löwdin's projections, I's p orbital along the axis of Vzz holds 1.07 electrons, and the two across it 1.94 each on average. These counts move charge from anions to cations, so they compare only between sites with like neighbours, and to about 0.03 electron. In our tests such counts followed large changes of a gradient, but not always those of about 10%.", "Where the asymmetry is near 1, Vzz's sign and axis say little.", "The remaining notes are on the crystal's structure and ground state.", "Its volume ends 7% smaller than in the measured structure from which it began. The calculation leaves out thermal and zero-point expansion."]}, "run_times": {"this_property": ["r²SCAN+rVV10 single point with electric field gradients (46 atoms, 96 k-points): 21 s on 16 vCPUs (Intel Xeon).", "r²SCAN+rVV10 single point (46 atoms, 96 k-points): 65 s on 16 vCPUs (Intel Xeon).", "Together these used 23 vCPU-minutes."]}}